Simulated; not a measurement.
{"formula": "Sc3Zr", "space_group": "P-6m2", "property": "relaxed structure and formation energy", "method": {"name": "r²SCAN", "program": "dft", "known_error": "On alloys and other crystals with few anions or none in our tests, it missed measured formation enthalpies by 0.05 eV per atom and volumes by 1.5% on average. Its competing phases and elements may have used any of our builds. Put on one zero, their energies agreed within 0.13 meV per atom in nine of ten, but about one magnetic run in fifty ended in another state."}, "notes": ["A learned potential took the relaxation's first steps, and DFT finished it. No distortion of lower symmetry was looked for, except any that an order of spins or orbitals brings, so the crystal may be unstable against one.", "The hull is built from a list of measured and predicted phases of these elements, in the same method. Most of those were relaxed by a learned potential and then loosely by DFT, which in a few left the potential's cell as it was.", "In our tests the cohesive energies of 22 transition metals missed by 0.4 eV per atom on average, and a compound carries its elements' errors in proportion.", "The states at the Fermi level are averaged over about 0.1 eV.", "A label such as Sc1 counts that element's sites, in the structure's order.", "The formation energy is relative to hcp Sc (ferromagnetic in r²SCAN, unlike the real metal; the moments lower that metal by about 40 meV per Sc atom) and ω-Zr (lower in r²SCAN than its usual form).", "r²SCAN can give a metal moments that are too large, or that the real one lacks, and can choose the wrong order."], "caution": "Some of these results are doubtful; see the notes after them.", "structure": {"cell": {"a": 3.284, "c": 10.508}, "sites": [["Sc", "1a", 0, 0, 0], ["Sc", "2h", "1/3", "2/3", 0.2567], ["Zr", "1b", 0, 0, 0.5]], "relaxed_in": "r²SCAN", "before_relaxation": {"source": "a calculated one from the Alexandria database", "space_group": "P-6m2", "cell": {"a": 3.287, "c": 10.326}, "sites": [["Sc", "1a", 0, 0, 0], ["Sc", "2h", "1/3", "2/3", 0.2546], ["Zr", "1b", 0, 0, 0.5]]}}, "values": {"formation_energy_eV_per_atom": 0.005, "energy_above_hull_meV_per_atom": 11, "cohesive_energy_eV_per_atom": 4.44, "band_gap_eV": 0.0, "states_at_fermi_level_per_eV_per_atom": 0.9, "unenhanced_sommerfeld_coefficient_mJ_per_K2_per_mol_of_atoms": 2.13, "density_g_per_cm3": 3.82, "volume_Å3_per_atom": 24.54, "magnetic_order": "ferromagnetic", "kind_of_order_is_decided_in_this_method": false, "net_moment_μB_per_formula_unit": 1.69, "dimensions_of_bonding": 3, "is_polar": false, "nearest_neighbours_Å": {"Sc–Zr": 3.18, "Sc–Sc": 3.28}, "neighbours": {"Sc1": "12 Sc (6 at 3.28 and 6 at 3.30 Å) [anticuboctahedron]", "Sc2": "3 Zr at 3.18 Å and 9 Sc (6 at 3.28 and 3 at 3.30 Å) [anticuboctahedron]", "Zr": "6 Sc at 3.18 Å and 6 Zr at 3.28 Å [anticuboctahedron]"}, "lowest_mixture_of_other_formulas": [{"formula": "Sc", "share_of_atoms": 0.719}, {"formula": "ScZr8", "space_group": "P6/mmm", "share_of_atoms": 0.281, "formation_energy_eV_per_atom": -0.02, "structure_is_by_analogy": true}], "energy_above_that_mixture_meV_per_atom": 11}, "notes_on_the_results": {"notes": ["Another structure of this formula, one from OQMD in space group Pmmn, lies 18 meV per atom above the crystal.", "The magnetic order is undecided, since the lowest states are too close to rank with confidence."]}, "run_times": {"relaxation_and_ground_state": ["The learned potential PET-MAD, first guess at the structure, which DFT may not use (4 atoms): 9 s on 4 vCPUs (Intel Xeon).", "r²SCAN single point, 11 runs: from 8 s (4 atoms, 484 k-points, light settings) to 94 s (8 atoms, 216 k-points, spin-polarised, light settings) on 4 vCPUs (Intel Xeon), summing to 5.3 min.", "r²SCAN single point, 2 runs (spin-polarised): 31 s (8 atoms, 1,600 k-points) and 88 s (16 atoms, 144 k-points, light settings) on 16 vCPUs (Intel Xeon).", "r²SCAN relaxation (4 atoms, 484 k-points, spin-polarised, 4 steps): 43 s on 4 vCPUs (Intel Xeon).", "r²SCAN relaxation, 3 runs (spin-polarised, 4 steps): from 20 s (8 atoms, 242 k-points) to 30 s (4 atoms, 3,200 k-points) on 16 vCPUs (Intel Xeon), summing to 77 s.", "r²SCAN single point, 3 runs (8 atoms, spin-polarised, light settings): from 2.4 min (288 k-points) to 4.5 min (216 k-points) on 4 vCPUs (Intel Xeon), summing to 11 min.", "r²SCAN single point with band energies (4 atoms, 3,200 k-points, bands at 194 k-points, spin-polarised): 46 s on 16 vCPUs (Intel Xeon).", "Together these used 2.2 vCPU-hours."]}}